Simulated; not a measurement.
{"formula": "Tl3ScPu2Te6", "space_group": "C2/m", "property": "Bader charges", "method": {"name": "r²SCAN+rVV10, with Bader's analysis of the density", "program": "our DFT code", "known_error": "In our tests on over 100 crystals, our DFT code's and VASP's mean charges of an element differed by 0.01 e in the median, and by about 0.3 e at most, in perchlorates, where our DFT code's match a calculation with all the electrons."}, "notes": ["A Bader charge is not an oxidation state: in a salt it's usually smaller, and in an alloy it also counts how the atoms share the space.", "Our own script averages the atoms' charges, and gives any maximum of the density on a bond between two like atoms of a non-metal or metalloid to those atoms.", "The values leave out spin–orbit coupling.", "The remaining notes are on the crystal's structure and ground state.", "A partly filled 5f shell has several states in r²SCAN, and a calculation can end in one that is up to 0.1 eV per atom above the lowest, with another gap and another ranking of the magnetic orders.", "The ground state's band edges weren't searched for again with spin–orbit coupling, so its gap with that may be too wide. The ground state's two gaps alone don't show whether spin–orbit coupling has inverted the bands.", "r²SCAN+rVV10 can choose the wrong magnetic order, or give one to a crystal that really has none."], "caution": "The crystal's structure or ground state is in some doubt; see the notes after the results.", "values": {"mean_charges_e": {"Tl": 0.48, "Sc": 1.7, "Pu": 1.57, "Te": -1.05}, "mean_basin_volumes_Å3": {"Tl": 32.1, "Sc": 12.3, "Pu": 23.4, "Te": 42.2}}, "structure": {"cell": {"a": 7.645, "b": 13.374, "c": 8.401, "beta": 108.02}, "sites": [["Tl", "2a", 0, 0, 0], ["Tl", "4g", 0, 0.3268, 0], ["Sc", "2d", 0, 0.5, 0.5], ["Pu", "4h", 0, 0.1654, 0.5], ["Te", "4i", 0.2557, 0, 0.7179], ["Te", "8j", 0.2286, 0.3417, 0.7117]], "relaxed_in": "r²SCAN+rVV10", "starting_structure": "a calculated one from the Alexandria database"}, "ground_state": {"method": "r²SCAN+rVV10", "program": "our DFT code", "energy_above_hull_meV_per_atom": 4, "magnetic_order": "antiferromagnetic"}, "notes_on_the_results": {"notes": ["The remaining notes are on the crystal's structure and ground state.", "The ground state's moments on plutonium are the spins alone, without the orbital moments that spin–orbit coupling brings. The real moments on plutonium, and their order, may be quite different, or they may vanish.", "In r²SCAN+rVV10, a gap as narrow as this crystal's is often half the real one, or less."]}, "run_times": {"this_property": ["Our DFT code, r²SCAN+rVV10 single point with Bader charges (24 atoms, 54 k-points, spin-polarised): 3.3 min on 16 vCPUs (Intel Xeon)."]}}